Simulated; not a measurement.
{"material": "amorphous Sc₂O₃", "defect": "H in place of O", "method": "These results are calculated by density functional theory, in the hybrid HSE06 unless a key names another functional. The film is modelled by 6 periodic cells, with no surface, which were chosen from 11 for a low energy and a wide gap. First the learned potential PET-MAD-S 1.6 quenched them from the melt at about 300 K/ps, with springs to keep hot anions from pairing. r²SCAN then aged each by keeping whichever of over 100 local disturbances lowered it, and r²SCAN+rVV10 relaxed it to zero stress. Plain r²SCAN then relaxed its atoms once more. Each site is a random O atom of a cell. The film only relaxes about the defect, and isn't melted or annealed with it, so an impurity that was there during growth may be bonded otherwise. Our plane-wave PAW DFT code relaxed each charge at fixed volume and spin, first in r²SCAN (500 eV) from distorted starts and from the neighbouring charges' structures, and then in HSE06 (450 eV) from the best of those, at Γ. Spin–orbit coupling and zero-point motion are left out. Charged cells have Kumagai and Oba's correction, and vertical levels that of Gake et al., both in our own code, with the film's dielectric constants from perturbation theory in r²SCAN, at Γ in one to three of its cells.", "known_error": "In our tests, mostly on vacancies, H and main-group guests in oxides and nitrides, a site's thermodynamic level in HSE06 moved by 0.05 eV in VASP at the same structures (root mean square), by 0.2 in a cell four times as large, and by 0.2 with 60% more starts, which moved a mean of six sites by 0.1. Most hardly moved, and a few by 1 eV or more. Those starts moved HSE06's vertical levels by 0.4 eV, and formation energies in both HSE06 and r²SCAN by 0.2, apart from two sites in Si₃N₄. Where we compared them, HSE06's gaps of such cells lay from about 1.5 eV under measured ones (SiO₂ and AlN) to about 1 over (Nb₂O₅), so whether a level near an edge is in a real film's gap isn't settled.", "check_against_measurements": "In HSE06, eleven vertical levels in amorphous oxides were 0.9 eV from measured absorption, photoemission and detrapping energies (root mean square), which misses our bar of 0.6, though an absorption also has the attraction that these leave out. The error in a change was 1.2 eV, against 2.1 for predicting none. HSE06's thermodynamic levels in two silicate glasses failed against redox potentials in melts: under 80% of pairs were in order, and changes were worse than predicting none. A melt compensates each charge and these cells don't, and the errors follow the defect's charge, by about 1 eV for each unit.", "definitions": "A level is the Fermi level at which two relaxed charges are equal in energy, whatever barrier lies between them. A vertical level keeps the atoms of its first charge, and has no attraction between electron and hole. Each method's edges are its own highest filled and lowest empty levels of the same cell with nothing added. They can be tail states, and they and the film's own traps can lie on the miscoordinated atoms that a fast quench leaves. U is the level at which a charge gains an electron less that at which it loses one. It is given only at sites where every carrier is on or beside the defect, so its mean needn't be the difference of the mean levels. A carrier counts as spread if under about half of it lies in a sphere of 15 atoms' volume. So small a cell can't hold a shallow, hydrogen-like state. A state with no unpaired electron is spin-restricted. Each method has its own state of each charge, which is the lowest that it found, except that one with a spread carrier has to be 0.7 eV lower to count, and one with a carrier trapped elsewhere 0.5 eV. Charges that weren't tried can be lower, as the film itself can trap further carriers. A bond is any contact within 0.45 Å of the covalent radii's sum that no third atom bridges at over 80°. Formation energies have the Fermi level at the method's own valence edge, and exchange atoms with H₂ molecules and O₂ molecules. They leave out what the glass itself gained, where undoing the defect shows a gain. An atom's spin or share is that in its Voronoi cell.", "charges_tried": ["+1", "0", "−1"], "site": "4 of 6", "place_angstrom": [7.42, 6.65, 0.58], "bonds_of_the_O_that_was_there_in_r2scan": "Sc at 2.06, Sc at 2.13, Sc at 2.14, Sc at 2.26 Å", "the_host_cells_atoms_by_number_of_bonds_in_r2scan": {"O": {"3": 13, "4": 43, "5": 7}, "Sc": {"5": 8, "6": 32, "7": 2}}, "structure_before_relaxing_made_from_the_r2scan_host": {"lattice_angstrom": [[11.027, -0.122, -0.189], [-0.12, 10.62, 0.17], [-0.19, 0.171, 10.776]], "positions_angstrom": {"O1": [2.89, 3.08, 10.77], "O2": [1.71, 7.63, 6.31], "O3": [9.1, 9.19, 2.52], "O4": [2.95, 7.36, 9.34], "O5": [10.65, 0.15, 7.75], "O6": [8.34, 1.77, 1.38], "O7": [5.42, 10.42, 2.35], "O8": [5.38, 1.63, 0.07], "O9": [8.6, 3.64, 9.01], "O10": [4.48, 5.34, 0.27], "O11": [9.45, 4.36, 0.92], "O12": [4.14, 10.11, 10.25], "O13": [6.62, 3.95, 1.01], "O14": [6.63, 7.41, 5.62], "O15": [5.94, 8.07, 9.3], "O16": [0.76, 5.6, 4.47], "O17": [7.19, 2.51, 3.78], "O18": [2.58, 1.16, 2.16], "O19": [5.64, 10.41, 7.6], "O20": [5.43, 2.51, 8.28], "O21": [4.78, 2.36, 5.37], "O22": [0.58, 3.05, 1.67], "O23": [3.97, 7.84, 4.57], "O24": [2.36, 10.09, 7.26], "O25": [10.72, 2.45, 6.21], "O26": [9.4, 1.03, 9.89], "O27": [2.3, 2.55, 6.88], "O28": [0.96, 5.65, 10.34], "O29": [1.84, 0.39, 9.85], "O30": [2.12, 5.39, 2.17], "O31": [0.4, 8.61, 9.09], "O32": [4.26, 7.55, 1.46], "O33": [9.73, 8.74, -0.01], "O34": [9.16, 7.34, 4.22], "O35": [3.1, 5.13, 5.84], "O36": [6.96, 10.06, 10.73], "O37": [10.52, 9.24, 5.62], "O38": [3.54, 4.68, 8.58], "O39": [1.35, 8.22, 3.77], "O40": [11.09, 0.06, 1.25], "O41": [9.83, 6.76, 6.66], "O42": [10.41, 6.72, 1.72], "O43": [6.25, 4.98, 9.05], "O44": [6.51, 7.95, 2.59], "O45": [0.88, 5.03, 7.56], "O46": [1.72, 0.42, 4.64], "O47": [4.54, 7.12, 7.3], "O48": [4.6, 2.7, 2.71], "O49": [0.0, 3.03, 9.31], "O50": [5.93, 4.58, 6.08], "O51": [9.88, 0.93, 3.95], "O52": [4.34, 10.42, 4.97], "O53": [9.8, 3.81, 3.63], "O54": [8.12, 8.81, 7.96], "O55": [1.45, 8.19, 0.75], "O56": [7.37, 5.39, 3.35], "O57": [1.94, 3.0, 3.96], "O58": [8.65, 4.44, 6.41], "O59": [4.61, 5.44, 3.57], "O60": [9.11, 6.43, 9.35], "O61": [7.87, 1.87, 6.7], "O62": [7.07, 10.08, 5.03], "Sc63": [2.46, 9.35, 9.08], "Sc64": [-0.14, 10.44, 10.15], "Sc65": [5.54, 8.98, 0.95], "Sc66": [8.99, 9.73, 4.45], "Sc67": [4.95, 6.31, 5.55], "Sc68": [5.68, 6.03, 1.89], "Sc69": [2.48, 6.34, 7.51], "Sc70": [3.37, 0.88, 0.34], "Sc71": [5.64, 3.76, 4.16], "Sc72": [2.7, 3.39, 2.0], "Sc73": [1.22, 3.93, 5.71], "Sc74": [6.25, 1.68, 1.88], "Sc75": [0.05, 4.94, 2.54], "Sc76": [2.6, 6.38, 3.9], "Sc77": [10.13, 2.63, 0.06], "Sc78": [8.93, -0.09, 0.85], "Sc79": [6.15, 0.87, 5.85], "Sc80": [5.58, 9.08, 4.0], "Sc81": [7.86, 8.22, 9.87], "Sc82": [9.63, 1.86, 7.99], "Sc83": [1.66, 4.04, 9.36], "Sc84": [8.2, 3.71, 2.39], "Sc85": [0.03, 7.37, 5.23], "Sc86": [7.08, 3.67, 7.59], "Sc87": [2.77, 6.6, 0.54], "Sc88": [10.04, 8.7, 7.46], "Sc89": [0.25, 8.77, 2.19], "Sc90": [6.23, 8.53, 7.34], "Sc91": [-0.27, 7.25, 10.59], "Sc92": [9.09, 2.5, 4.99], "Sc93": [2.58, 9.24, 5.36], "Sc94": [3.46, 1.41, 4.06], "Sc95": [4.05, 3.46, 6.97], "Sc96": [4.89, 3.71, 10.18], "Sc97": [5.78, 0.57, 9.27], "Sc98": [9.92, 5.15, 7.85], "Sc99": [8.43, 7.24, 2.36], "Sc100": [8.11, 6.07, 5.29], "Sc101": [7.8, 5.11, 10.37], "Sc102": [4.82, 6.47, 9.22], "Sc103": [1.11, 0.87, 6.58], "Sc104": [0.62, 1.41, 3.02], "H105": [7.42, 6.65, 0.58]}}, "gap_in_hse06_ev": 5.51, "gap_in_r2scan_ev": 4.25, "levels": [{"charges": "+1/0", "above_valence_edge_in_hse06_ev": 4.98, "below_conduction_edge_in_hse06_ev": 0.53, "above_valence_edge_in_r2scan_ev": 4.1, "notes_on_hse06": ["Here the spin changes on the atoms beside the H, and hardly on the H itself."]}, {"charges": "0/−1", "above_valence_edge_in_hse06_ev": 4.92, "below_conduction_edge_in_hse06_ev": 0.6, "above_valence_edge_in_r2scan_ev": 4.14, "notes_on_hse06": ["Here the spin changes on the atoms beside the H, and hardly on the H itself."]}, {"charges": "+1/−1", "above_valence_edge_in_hse06_ev": 4.95, "below_conduction_edge_in_hse06_ev": 0.56, "above_valence_edge_in_r2scan_ev": 4.12}], "vertical_levels": [{"from_charge": "0", "to_charge": "+1", "above_valence_edge_in_hse06_ev": 3.82, "below_conduction_edge_in_hse06_ev": 1.69}, {"from_charge": "−1", "to_charge": "0", "above_valence_edge_in_hse06_ev": 3.58, "below_conduction_edge_in_hse06_ev": 1.93}], "u_by_charge_in_hse06_ev": {"0": -0.07}, "states_in_hse06": [{"charge": "+1", "unpaired_electrons": 0, "lowest_of_the_charges_tried_at_fermi_levels": "below 4.95 eV", "formation_energy_in_hse06_ev": 0.94, "formation_energy_in_r2scan_ev": 1.9, "correction_included_in_hse06_ev": 0.04, "bonds_of_the_added_H": "Sc at 1.96, Sc at 2.01, Sc at 2.25 Å", "unpaired_electrons_tried_in_either_method": [0], "starts": {"HSE06": 1, "r²SCAN": 8}, "largest_force_ev_per_angstrom": 0.019, "relaxed_positions_of_atoms_that_moved_over_0.15_angstrom": {"O2": [1.66, 7.71, 6.44], "O4": [3.08, 7.44, 9.27], "O7": [5.54, 10.31, 2.34], "O9": [8.66, 3.68, 8.85], "O11": [9.51, 4.18, 0.89], "O14": [6.58, 7.38, 5.24], "O15": [5.95, 7.66, 10.26], "O16": [0.96, 5.66, 4.37], "O22": [0.62, 3.03, 1.85], "O27": [2.27, 2.7, 7.23], "O28": [1.05, 5.74, 9.98], "O30": [2.06, 5.36, 1.97], "O32": [4.0, 7.48, 1.76], "O34": [9.3, 6.92, 4.04], "O35": [3.12, 5.17, 6.12], "O37": [10.36, 9.17, 5.49], "O44": [6.54, 7.8, 2.33], "O47": [5.02, 7.32, 7.36], "O49": [0.04, 2.86, 9.48], "O51": [9.93, 1.1, 3.96], "O53": [9.7, 3.96, 3.65], "O56": [7.16, 5.19, 3.32], "O62": [7.06, 9.96, 5.16], "Sc65": [5.42, 8.84, 0.85], "Sc66": [8.98, 9.99, 4.42], "Sc69": [2.24, 6.34, 7.69], "Sc73": [1.35, 4.08, 5.67], "Sc76": [2.75, 6.73, 3.39], "Sc77": [10.28, 2.4, 0.24], "Sc83": [1.68, 3.85, 9.19], "Sc87": [2.78, 6.5, 0.37], "Sc90": [6.47, 8.67, 6.88], "Sc92": [9.13, 2.65, 5.07], "Sc100": [8.02, 5.94, 5.09], "Sc101": [7.91, 4.95, 10.31], "Sc103": [1.19, 1.03, 6.71], "H105": [7.91, 6.43, 0.67]}}, {"charge": "0", "unpaired_electrons": 1, "carriers": "on or beside the defect", "formation_energy_in_hse06_ev": 5.93, "formation_energy_in_r2scan_ev": 6.0, "bonds_of_the_added_H": "Sc at 2.12, Sc at 2.14, Sc at 2.28, Sc at 2.32 Å", "atoms_with_most_spin": [{"atom": "Sc68", "spin": 0.33, "from_the_added_atom_angstrom": 2.3, "bonds": "O at 2.10, O at 2.13, O at 2.15, O at 2.31, O at 2.31, H at 2.32, O at 2.41 Å"}, {"atom": "Sc65", "spin": 0.25, "from_the_added_atom_angstrom": 3.2, "bonds": "O at 2.08, O at 2.11, O at 2.12, O at 2.13, O at 2.16 Å"}], "unpaired_electrons_tried_in_either_method": [1], "starts": {"HSE06": 2, "r²SCAN": 13}, "largest_force_ev_per_angstrom": 0.018, "relaxed_positions_of_atoms_that_moved_over_0.15_angstrom": {"O9": [8.66, 3.69, 8.86], "O11": [9.49, 4.22, 0.86], "O15": [6.07, 7.94, 9.18], "O27": [2.26, 2.64, 7.15], "O28": [0.95, 5.65, 10.15], "O30": [2.09, 5.33, 2.02], "O32": [3.93, 7.51, 1.73], "O35": [3.13, 5.06, 6.02], "O49": [0.04, 2.84, 9.46], "Sc65": [5.38, 8.86, 0.96], "Sc73": [1.32, 4.06, 5.66], "Sc76": [2.79, 6.81, 3.31], "Sc77": [10.23, 2.44, 0.21], "Sc83": [1.66, 3.91, 9.21], "Sc87": [2.74, 6.46, 0.38], "Sc101": [7.89, 4.98, 10.28], "H105": [7.55, 6.56, 0.59]}}, {"charge": "−1", "unpaired_electrons": 0, "carriers": "on or beside the defect", "lowest_of_the_charges_tried_at_fermi_levels": "above 4.95 eV", "formation_energy_in_hse06_ev": 10.84, "formation_energy_in_r2scan_ev": 10.13, "correction_included_in_hse06_ev": 0.12, "bonds_of_the_added_H": "Sc at 1.95, Sc at 2.04, Sc at 2.12, Sc at 2.15 Å", "other_minima": [{"uncorrected_energy_over_this_in_hse06_ev": 0.1, "unpaired_electrons": 2, "carriers": "some away from the defect"}], "unpaired_electrons_tried_in_either_method": [0, 2], "starts": {"HSE06": 3, "r²SCAN": 21}, "largest_force_ev_per_angstrom": 0.042, "relaxed_positions_of_atoms_that_moved_over_0.15_angstrom": {"O7": [5.6, 10.32, 2.36], "O9": [8.67, 3.71, 8.9], "O15": [5.97, 8.12, 9.14], "O34": [9.25, 6.94, 3.95], "O37": [10.39, 9.17, 5.46], "O42": [10.49, 6.77, 1.58], "O44": [6.58, 7.79, 2.57], "O49": [0.07, 2.91, 9.43], "O50": [5.8, 4.5, 6.19], "O51": [9.95, 1.11, 3.99], "O53": [9.68, 3.95, 3.61], "O56": [7.01, 5.09, 3.65], "O59": [4.44, 5.32, 3.56], "Sc66": [8.98, 9.99, 4.4], "Sc77": [10.22, 2.51, 0.17], "Sc81": [7.85, 8.31, 9.74], "Sc92": [9.08, 2.67, 5.02], "Sc99": [8.54, 7.38, 2.17], "H105": [7.79, 5.71, 1.52]}}]}